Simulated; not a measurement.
{"formula": "Rb2AgEuF6", "space_group": "P-1", "property": "refractive index and optical absorption", "method": {"name": "r²SCAN by independent particles, moved to HSE06's gap, without excitons, local fields, phonons or spin–orbit coupling", "program": "dft", "known_error": "We have no test on magnets, and in our tests on 54 other crystals with direct gaps over 1.2 eV, it missed the refractive index measured below the gap by 3% on average."}, "notes": ["Spin–orbit coupling, which is left out, splits a partly filled f shell, and may change the gap and this spectrum markedly.", "The onsets share the error of HSE06's gap. We have no test on trivalent europium, whose empty 4f level may set the gap, and in our tests on three chalcogenides of divalent europium, whose gaps start from 4f levels, HSE06 was 1 to 1.5 eV narrower than the measured gap.", "Coordinates of k are in the reciprocal axes of the conventional cell.", "The remaining notes are on the crystal's structure and ground state.", "r²SCAN puts Eu's filled 4f levels too high, which narrows the gap of a compound of divalent Eu or closes it, and its volume can be 5% too small. It also binds trivalent Eu too weakly, by about 0.6 eV for each Eu atom beyond its usual error, in our test against measurement.", "Beside the open 4f shell of trivalent Ce, Eu or Yb, the gap in r²SCAN usually opens at the 4f levels, and was 4 to 8 times too narrow in our tests on five oxides.", "r²SCAN can choose the wrong magnetic order, or give one to a crystal that really has none."], "caution": "Some of these results are doubtful; see the notes after them.", "structure": {"cell": {"a": 6.357, "b": 6.366, "c": 6.378, "alpha": 61.39, "beta": 61, "gamma": 62.03}, "sites": [["Rb", "2i", 0.2553, 0.2381, 0.2421], ["Ag", "1a", 0, 0, 0], ["Eu", "1h", 0.5, 0.5, 0.5], ["F", "2i", 0.1795, 0.3417, 0.7663], ["F", "2i", 0.3047, 0.8004, 0.6788], ["F", "2i", 0.3057, 0.7653, 0.2141]], "relaxed_in": "r²SCAN", "starting_structure": "a calculated one, made by putting other elements into a structure from the Materials Project or the Crystallography Open Database and relaxing it with the learned potential PET-OMat"}, "values": {"refractive_index_at_long_wavelengths": 1.61, "electronic_permittivity": 2.59, "refractive_index_at_589_nm": 1.73, "refractive_index_at_589_nm_by_polarisation": {"at 44° from c": 1.64, "at 44° from a": 1.72, "at 46° from c": 1.81}, "birefringence_at_long_wavelengths": 0.091, "birefringence_at_589_nm": 0.17, "abbe_number": null, "onset_of_direct_absorption_at_1_per_μm_eV": 2.73, "onset_above_band_gap_eV": 0.02, "onset_of_direct_absorption_at_10_per_μm_eV": 2.85, "direct_absorption_at_589_nm_per_μm": 0, "efficiency_of_an_ideal_solar_cell_0.5_μm_thick_by_direct_absorption_percent": 7.7}, "ground_state": {"method": "r²SCAN", "program": "dft", "energy_above_hull_meV_per_atom": 52, "magnetic_order": "ferromagnetic", "kind_of_order_is_decided_in_this_method": false}, "notes_on_the_results": {"notes": ["Every transition is moved up by 2.45 eV, which makes the least direct gap 2.71 eV, as in HSE06. That is also its band gap.", "The transition across r²SCAN's least direct gap, at the zone-boundary point k = (0.5, 0.5, 0.5), is forbidden or nearly so: its Kane energy 2|p|²/m is under 0.01 eV. No transition at that point up to 3.0 eV higher has a mean Kane energy of 1 eV.", "The polarisations' onsets lie close together: their spread, from where one reaches 1 per μm to where all do, is 0.07 eV.", "Up to 10 eV, the mean ε₂, smoothed by 0.1 eV, has peaks of 5.1 at 3.1 eV and 0.26 at 7.5 eV.", "The mean index rises by 0.2118 from 656 to 486 nm, for an Abbe number of 3.4, which doesn't count, since the crystal absorbs at or near those wavelengths.", "Sunlight (AM1.5G) offers 3.9 mA/cm² above the band gap of 2.71 eV, of which a film 500 nm thick on a mirror, with no reflection at its front, absorbs 3.5. With only the radiative loss of a perfect absorber with that gap, a film's efficiency would be 7.7%. That is as uncertain as the absorption near the edge.", "The shift exceeds the gap that it corrects, so the strength of the absorption near the edge is uncertain. Where that absorption is strong, the index is uncertain too, even at long wavelengths. In a magnet one shift for all transitions is crude, and those within an ion's own shell, which colour many such crystals, are missing. r²SCAN misplaces the f levels of Eu, so the transitions from or to them are unreliable.", "The remaining notes are on the crystal's structure and ground state.", "The crystal's relaxation began in space group I4/m with 10 atoms in the primitive cell, and didn't keep that symmetry.", "Its Eu has a moment of about 6 μB, which marks it as trivalent, or nearly so. The real trivalent ion has no moment in its ground state, since its orbital moment, which is left out here, cancels its spin. r²SCAN also puts its one empty majority-spin 4f level at or just above the Fermi level, which closes any real gap or makes it far too narrow.", "The magnetic order is undecided, since the lowest states are too close to rank with confidence.", "The gap depends on the order: in r²SCAN and on the same k-points, another state, with opposed spins and no net moment, has a gap that is 0.12 eV wider."]}, "run_times": {"this_property": ["HSE06 single point with band energies (10 atoms, 60 k-points, bands at 6 k-points, spin-polarised): 30 s on 16 vCPUs (AMD EPYC).", "r²SCAN single point with independent-particle optics (10 atoms, 6×6×6 k-mesh, 101 bands, k·p interpolation between the k-points, spin-polarised): 51 s on 16 vCPUs (Intel Xeon).", "r²SCAN single point with independent-particle optics (10 atoms, 6×6×6 k-mesh, 1 k-point for the optics, 25 empty bands, spin-polarised): 53 s on 16 vCPUs (AMD EPYC).", "Together these used 36 vCPU-minutes."]}}